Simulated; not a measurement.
{"formula": "NaSrCrF6", "space_group": "P2_1/c", "property": "relaxed structure and formation energy", "method": {"name": "r²SCAN+U (U = 1 eV on Cr)", "program": "dft", "known_error": "On oxides and halides with a U in our tests, it missed measured formation enthalpies by 0.03 eV per atom and volumes by 1% on average. Its competing phases and elements may have used any of our builds. Put on one zero, their energies agreed within 0.13 meV per atom in nine of ten, but about one magnetic run in fifty ended in another state."}, "notes": ["The hull is built from a list of measured and predicted phases of these elements, in the same method. Most of those were relaxed by a learned potential and then loosely by DFT, which in a few left the potential's cell as it was.", "The energies of the metals with a U, and of O₂, F₂ and Cl₂, each have a shift that is fitted to measured formation enthalpies.", "In our tests on fluorides of Cr and Co, the method favoured the metal's higher valence by about 0.2 eV per metal atom, which bears on the energy above the hull.", "A label such as F1 counts that element's sites, in the structure's order.", "The formation energy is relative to bcc Na, fcc Sr (ferromagnetic in r²SCAN, unlike the real metal; the moments lower that metal by about 8 meV per Sr atom), Cr's fitted energy and F₂'s fitted energy.", "Our list of phases has no other structure of this formula, so none was compared.", "In our tests on five chlorides and bromides, the gap in r²SCAN with a U was up to 1.5 eV too narrow. We have tested no fluoride, whose gap may be several eV too narrow.", "r²SCAN+U can choose the wrong magnetic order, or give one to a crystal that really has none."], "caution": "Some of these results are doubtful; see the notes after them.", "structure": {"cell": {"a": 5.566, "b": 9.248, "c": 9.6, "beta": 93.34}, "sites": [["Na", "4e", 0.2232, 0.0458, 0.3956], ["Sr", "4e", 0.2648, 0.6728, 0.5106], ["Cr", "4e", 0.2679, 0.0801, 0.7353], ["F", "4e", 0.0326, 0.0225, 0.8621], ["F", "4e", 0.0232, 0.1802, 0.6283], ["F", "4e", 0.1832, 0.5879, 0.124], ["F", "4e", 0.3554, 0.2384, 0.8516], ["F", "4e", 0.4976, 0.6297, 0.8939], ["F", "4e", 0.4946, 0.0257, 0.1517]], "relaxed_in": "r²SCAN+U (U = 1 eV on Cr)", "before_relaxation": {"source": "a measured one from the Crystallography Open Database", "space_group": "P2_1/c", "cell": {"a": 5.568, "b": 9.294, "c": 9.586, "beta": 93.2}, "sites": [["Na", "4e", 0.2219, 0.0473, 0.3784], ["Sr", "4e", 0.2622, 0.6762, 0.5097], ["Cr", "4e", 0.2697, 0.0817, 0.7364], ["F", "4e", 0.031, 0.023, 0.8602], ["F", "4e", 0.031, 0.1842, 0.6311], ["F", "4e", 0.1874, 0.5841, 0.1249], ["F", "4e", 0.3534, 0.2365, 0.8553], ["F", "4e", 0.4886, 0.6312, 0.886], ["F", "4e", 0.4968, 0.0248, 0.151]]}}, "values": {"formation_energy_eV_per_atom": -3.476, "energy_above_hull_meV_per_atom": 0, "band_gap_eV": 4.16, "gap_is_direct": false, "least_direct_gap_eV": 4.19, "density_g_per_cm3": 3.72, "volume_Å3_per_atom": 13.7, "magnetic_order": "ferromagnetic", "kind_of_order_is_decided_in_this_method": false, "net_moment_μB_per_formula_unit": 3.0, "dimensions_of_bonding": 3, "is_polar": false, "nearest_neighbours_Å": {"Cr–F": 1.89, "Na–F": 2.18, "Sr–F": 2.44}, "neighbours": {"Na": "9 F at 2.18 to 2.87 Å [1 more F at 3.34 Å]", "Sr": "8 F at 2.44 to 2.60 Å", "Cr": "6 F at 1.89 to 1.93 Å [CrF₆ octahedron, angles 85 to 95°]", "F1 and F6": "1 Cr at 1.92 to 1.93 Å, 2 Sr at 2.51 to 2.60 Å and 1 Na at 2.85 to 2.87 Å", "F2": "1 Cr at 1.90 Å, 1 Sr at 2.44 Å and 2 Na at 2.50 and 2.84 Å", "F3": "1 Cr at 1.93 Å, 2 Na at 2.29 and 2.54 Å and 1 Sr at 2.52 Å", "F4": "1 Cr at 1.89 Å, 1 Na at 2.18 Å and 1 Sr at 2.50 Å", "F5": "1 Cr at 1.91 Å, 2 Na at 2.23 and 2.60 Å and 1 Sr at 2.54 Å"}, "shortest_distances_of_other_pairs_Å": {"Na–Cr": 3.16, "Na–Na": 3.39, "Sr–Cr": 3.53, "Na–Sr": 3.62}, "lowest_mixture_of_other_formulas": [{"formula": "NaSr2CrF8", "space_group": "P2_1/c", "share_of_atoms": 0.667, "formation_energy_eV_per_atom": -3.676, "structure_is_from": "the Materials Project"}, {"formula": "NaCrF4", "space_group": "P2_1/c", "share_of_atoms": 0.333, "formation_energy_eV_per_atom": -3.074, "structure_is_from": "the Materials Project"}], "energy_above_that_mixture_meV_per_atom": 0}, "measured": ["Measured at an unlisted temperature: a = 5.568 Å, b = 9.294 Å, c = 9.586 Å and β = 93.20° (European Journal of Solid State and Inorganic Chemistry 29, 519, 1992; COD 1000305). The relaxed volume is 0.4% smaller. In the measured cell, the relaxed fractional coordinates put every atom within 0.17 Å of its measured place.", "Measured: volume 13.76 Å³/atom (diffraction)."], "notes_on_the_results": {"notes": ["DFT reaches this structure both by itself and after a learned potential has taken the relaxation's first steps. No distortion of lower symmetry was looked for, except any that an order of spins or orbitals brings, so the crystal may be unstable against one.", "The lowest orders that were compared lie within 1 meV per magnetic atom of each other, so in this method the crystal would order only below about 10 K, if at all, unless other pairs of spins couple more strongly.", "Through its 9 F, Na shares faces with 1 Na, 1 Sr and 2 Cr, edges with 1 Na, 3 Sr and 1 Cr, and corners with 2 Sr and 1 Cr. Through its 8 F, Sr shares a face with 1 Na, edges with 3 Na, 2 Sr and 2 Cr, and corners with 2 Na and 4 Cr. Through its 6 F, Cr shares faces with 2 Na, edges with 1 Na and 2 Sr, and corners with 1 Na and 4 Sr.", "The relaxed crystal is itself among the listed phases, one from the Materials Project, and the Materials Project or the COD lists a sample in its space group.", "The magnetic order is undecided, since the lowest states are too close to rank with confidence.", "The gap depends on the order: in r²SCAN+U and on the same k-points, another state, with opposed spins and no net moment, has a gap that is 0.08 eV wider.", "Occupations of the d shells' natural orbitals, out of 1 for each spin, with U = 1 eV on Cr: Cr, majority 0.98 × 2, 0.97, 0.24 × 2 and minority 0.20 × 2, 0.09 × 3.", "The band gap is indirect, from Γ to the zone-boundary point k = (0.5, 0, 0). Both edges of the gap belong to the majority spin. The least direct gap within one spin lies at the zone-boundary point k = (0.5, 0, 0). Here k is in the reciprocal axes of the conventional cell."]}, "run_times": {"relaxation_and_ground_state": ["The learned potential PET-OMat, first guess at the structure, which DFT may not use (36 atoms): 13 s on 4 vCPUs (AMD EPYC).", "r²SCAN+U single point, 20 runs (spin-polarised): from 11 s (36 atoms, 24 k-points, light settings) to 91 s (36 atoms, 90 k-points) on 16 vCPUs (AMD EPYC), summing to 8.1 min.", "r²SCAN+U single point (36 atoms, 24 k-points, light settings): 37 s on 4 vCPUs (AMD EPYC).", "r²SCAN+U relaxation, 2 runs (36 atoms, spin-polarised): 22 s (16 k-points, 6 steps) and 38 s (24 k-points, 7 steps) on 16 vCPUs (AMD EPYC).", "r²SCAN+U single point with band energies, 2 runs (36 atoms, 90 k-points, spin-polarised): 46 s (bands at 26 k-points) and 80 s (bands at 79 k-points) on 16 vCPUs (AMD EPYC).", "Together these used 3.0 vCPU-hours."]}}